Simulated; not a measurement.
{"formula": "AlBr3", "space_group": "C2/m", "property": "effective masses", "method": {"name": "r²SCAN+rVV10 without spin–orbit coupling or phonons, as the bare bands' conductivity masses, averaged over each edge's carriers at 300 K", "program": "The DFT code and BoltzTraP2 26.3.1", "known_error": "In our tests against HSE06 with spin–orbit coupling, r²SCAN's mean masses were 8% off for the electrons of 12 semiconductors and 13% off for the holes of nine, which were mostly too light."}, "notes": ["The layers lie in the ab plane.", "A carrier's mass is the harmonic mean over directions.", "The distance to the next band is the least at one k-point, among the states within 0.1 eV of the edge.", "Coordinates of k are in the reciprocal axes of the conventional cell.", "The remaining notes are on the crystal's structure and ground state.", "The gap of a halide in r²SCAN+rVV10 is typically 25 to 35% too narrow, by our tests."], "values": {"electron_mass_mₑ": 0.93, "electron_masses_by_direction_mₑ": {"at 15° from [101]": 0.78, "at 13° from [10−1]": 0.89, "along b": 1.2}, "electron_mass_within_layers_mₑ": 0.98, "electron_density_of_states_mass_mₑ": 1.5, "effective_density_of_conduction_states_at_300_K_per_cm3": 4.6e+19, "conduction_bottom_at": "zone-boundary point k = (0.5, 0.5, −0.5)", "distance_to_the_next_conduction_band_eV": 0.53, "hole_mass_mₑ": 1.4, "hole_masses_by_direction_mₑ": {"at 3° from [101]": 0.85, "along b": 1.8, "along [10−1]": 2.7}, "hole_mass_within_layers_mₑ": 1.6, "hole_density_of_states_mass_mₑ": 1.5, "effective_density_of_valence_states_at_300_K_per_cm3": 4.6e+19, "valence_top_at": "zone-boundary point k = (0, 1, 0)", "distance_to_the_next_valence_band_eV": 0.27}, "structure": {"cell": {"a": 6.33, "b": 10.959, "c": 6.531, "beta": 108.32}, "sites": [["Al", "4g", 0, 0.1666, 0], ["Br", "4i", 0.2203, 0, 0.2332], ["Br", "8j", 0.2517, 0.3232, 0.2309]], "relaxed_in": "r²SCAN+rVV10", "starting_structure": "a calculated one from the Alexandria database"}, "ground_state": {"method": "r²SCAN+rVV10", "program": "dft", "energy_above_hull_meV_per_atom": 0, "magnetic_order": "none"}, "run_times": {"this_property": ["r²SCAN+rVV10 single point with band energies, 5 runs (8 atoms, 45 k-points): from 6 s (bands at 84 k-points) to 22 s (bands at 320 k-points) on 16 vCPUs (Intel Xeon), summing to 61 s.", "BoltzTraP2, band interpolation and Boltzmann transport (8 atoms, 7 bands, 601 irreducible k-points): 9 s on 4 vCPUs (AMD EPYC).", "Together these used 17 vCPU-minutes."]}}